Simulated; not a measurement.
{"formula": "C20H18Cl4N8Pd2", "space_group": "P-1", "property": "orbital make-up of the electronic states", "method": {"name": "r²SCAN+rVV10, with Löwdin's projections of the states", "program": "our DFT code", "known_error": "In our tests on 61 crystals, our DFT code and VASP agreed within 0.05 eV on a centre and 1 point on a share nine times in ten, but another choice of orbitals often changes a share by 10 to 60% of itself, and typically moves a centre by 0.1 eV, or by 0.3 for an early metal's d and 0.7 for a metal's p."}, "notes": ["Our DFT code projects the states on free atoms' orbitals, made orthogonal by Löwdin's method, and our own script averages over energy, so counts and shares are approximate.", "A shell's centre is the mean energy of the middle 80% of its filled states, over all its element's atoms, and its marks are the means around their 10% and 90% points. Its count includes its share of the bonds, so a formally empty shell has one too.", "Energies are from the valence-band top, and states are counted down to −12 eV. A shell may have gaps between its marks, so its centre is a mean and needn't be a level. Weight in a distant band can pull a mark far out, and the centre too.", "The shares of the highest filled and the lowest empty state are means over any states that are degenerate with them. Those within 0.3 eV can differ, since a flatter band nearby can outweigh that state.", "The rest of the states lies in shells that aren't named, such as most elements' outer s, or in no orbital, as between the atoms. Most metals' empty p shells aren't projected on, so their neighbours' counts and shares take in part of that weight.", "The remaining notes are on the crystal's structure and ground state.", "In a crystal of molecules, the gap in r²SCAN+rVV10 was typically 35 to 45% narrower than by G₀W₀ in our tests."], "caution": "Some of these results are doubtful; see the notes after them.", "structure": {"cell": {"a": 7.392, "b": 8.209, "c": 10.216, "alpha": 97.99, "beta": 106.08, "gamma": 100.43}, "sites": [["Pd", "2i", 0.141, 0.0254, 0.2227], ["C", "2i", 0.1627, 0.6093, 0.7014], ["C", "2i", 0.1582, 0.4311, 0.2565], ["C", "2i", 0.2048, 0.8823, 0.7006], ["C", "2i", 0.2439, 0.4366, 0.0356], ["C", "2i", 0.2875, 0.744, 0.6828], ["C", "2i", 0.2905, 0.1776, 0.0057], ["C", "2i", 0.3065, 0.3261, 0.9536], ["C", "2i", 0.3339, 0.4625, 0.3848], ["C", "2i", 0.3431, 0.3704, 0.4902], ["C", "2i", 0.4908, 0.5924, 0.3958], ["N", "2i", 0.0155, 0.6681, 0.7301], ["N", "2i", 0.0392, 0.8353, 0.7284], ["N", "2i", 0.1936, 0.3548, 0.131], ["N", "2i", 0.2243, 0.1967, 0.1145], ["H", "2i", 0.1276, 0.5535, 0.2395], ["H", "2i", 0.1614, 0.4768, 0.6949], ["H", "2i", 0.223, 0.2693, 0.4852], ["H", "2i", 0.2348, 0.5668, 0.0374], ["H", "2i", 0.2542, 0.0114, 0.6937], ["H", "2i", 0.3231, 0.0593, 0.9719], ["H", "2i", 0.355, 0.348, 0.8663], ["H", "2i", 0.4201, 0.7441, 0.6585], ["H", "2i", 0.4812, 0.6685, 0.3164], ["Cl", "2i", 0.0582, 0.8367, 0.3542], ["Cl", "2i", 0.3298, 0.8615, 0.152]], "relaxed_in": "r²SCAN+rVV10", "starting_structure": "a measured one from the Crystallography Open Database"}, "values": {"filled_shells": {"Pd 4d": {"electrons_per_atom": 8.7, "centre_eV": -1.62, "lower_mark_eV": -4.6, "upper_mark_eV": -0.2}, "C 2p": {"electrons_per_atom": 2.8, "centre_eV": -5.15, "lower_mark_eV": -9.9, "upper_mark_eV": -1.2}, "N 2p": {"electrons_per_atom": 3.1, "centre_eV": -5.71, "lower_mark_eV": -10.6, "upper_mark_eV": -1.3}, "H 1s": {"electrons_per_atom": 0.7, "centre_eV": -6.51, "lower_mark_eV": -10.1, "upper_mark_eV": -4.2}, "Cl 3p": {"electrons_per_atom": 5.5, "centre_eV": -1.71, "lower_mark_eV": -3.2, "upper_mark_eV": -0.3}}, "shares_within_0.3_eV_of_the_valence_band_top_percent": {"Pd 4d": 49, "Cl 3p": 29, "C 2p": 13, "N 2p": 6, "the rest": 3}, "shares_within_0.3_eV_of_the_conduction_band_bottom_percent": {"Pd 4d": 45, "Cl 3p": 25, "N 2p": 12, "C 2p": 3, "H 1s": 1, "the rest": 14}, "shares_of_the_highest_filled_state_percent": {"Pd 4d": 39, "Cl 3p": 35, "C 2p": 16, "N 2p": 9, "the rest": 2}, "shares_of_the_lowest_empty_state_percent": {"Pd 4d": 44, "Cl 3p": 24, "N 2p": 12, "C 2p": 5, "H 1s": 1, "the rest": 14}}, "ground_state": {"method": "r²SCAN+rVV10", "program": "our DFT code", "energy_above_hull_meV_per_atom": 300, "magnetic_order": "none"}, "notes_on_the_results": {"notes": ["What a shell has below the lowest energy that is counted, as in the 2s bands of N, O and F, is left out, so its count can be short. That limit may run through a band here, so the marks and centres of N 2p and H 1s may depend on it.", "The remaining notes are on the crystal's structure and ground state.", "Its volume ends 8% smaller than in the measured structure from which it began. The calculation leaves out thermal and zero-point expansion."]}, "run_times": {"this_property": ["Our DFT code, r²SCAN+rVV10 single point with density of states (52 atoms, 48 k-points, 336-point k-mesh for the density of states): 2.0 min on 16 vCPUs (AMD EPYC)."]}}